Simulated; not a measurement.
{"formula": "Nb4NiRh4", "space_group": "I4/mmm", "property": "plasma frequency and Fermi velocity", "method": {"name": "r²SCAN", "program": "The DFT code and BoltzTraP2 26.3.1", "known_error": "In our tests on 28 metals, its plasma frequencies missed the measured ones by 13% in the median and were mostly too high, most of all in the magnets Fe and FeSn, at 1.7 and 2.6 times the measured."}, "notes": ["BoltzTraP2 interpolated the bands from 997 irreducible k-points. The sums over the Fermi surface are at 300 K, without spin–orbit coupling. The plasma frequency is Drude's, unscreened. All electrons are taken to have one mean free path λ, which isn't calculated. Correlations that make electrons heavier are left out."], "structure": {"cell": {"a": 8.518, "c": 3.764}, "sites": [["Nb", "8i", 0.3136, 0, 0], ["Ni", "2a", 0, 0, 0], ["Rh", "8h", 0.339, 0.339, 0]], "relaxed_in": "r²SCAN", "starting_structure": "a calculated one from the Alexandria database"}, "values": {"plasma_frequency_eV": 3.29, "rms_fermi_velocity_1e5_m_per_s": 2.5, "resistivity_times_mean_free_path_1e-16_ohm_m2": 12.7, "lowest_plasma_frequency_eV": 3.16, "highest_plasma_frequency_eV": 3.55, "resistivity_times_mean_free_path_along_best_axis_1e-16_ohm_m2": 11.3, "resistivity_times_mean_free_path_along_worst_axis_1e-16_ohm_m2": 13.6}, "ground_state": {"method": "r²SCAN", "program": "dft", "energy_above_hull_meV_per_atom": 53, "magnetic_order": "none"}, "notes_on_the_results": {"notes": ["The plasma frequency is 3.16 eV in the ab plane and 3.55 along c, with a root mean square of 3.29. On their own k-mesh, these sums have 1.01 states per eV and atom at the Fermi level.", "The resistivity times λ is 13.6 × 10⁻¹⁶ Ω m² in the ab plane and 11.3 along c, with a harmonic mean of 12.7."]}, "run_times": {"this_property": ["r²SCAN single point with band energies (9 atoms, 375 k-points, bands at 78 k-points): 19 s on 4 vCPUs (Intel Xeon).", "r²SCAN single point with band energies, 6 runs (9 atoms, 375 k-points): from 9 s (bands at 320 k-points) to 25 s (bands at 997 k-points) on 16 vCPUs, summing to 1.7 min.", "BoltzTraP2, band interpolation and Boltzmann transport, 4 runs (9 atoms, 7 bands): from 3 s (78 irreducible k-points) to 12 s (997 irreducible k-points) on 4 vCPUs (AMD EPYC), summing to 25 s.", "Together these used 30 vCPU-minutes."]}}